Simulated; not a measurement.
{"formula": "Sr2AgAl7", "space_group": "P-4m2", "property": "optical response and colour of a metal", "method": {"name": "r²SCAN", "program": "dft", "known_error": "In our tests on 21 metals, its reflectance near 633 nm missed the measured one by 4 percentage points in the median, but by 19 to 28 in copper, TiN and AuAl₂, and in an earlier test by 38 in VN."}, "notes": ["The spectrum is that of independent particles, without local fields or spin–orbit coupling. The free electrons' damping isn't calculated, but taken as 0.1 eV. The transitions between bands are smeared by 0.1 eV, and their lifetimes, which would smooth peaks and dips, are left out.", "A reflectance is a flat surface's at normal incidence, and the colour is that of its mirror reflection in daylight. They and ε are means over polarisations. The film is free-standing and has that mean ε, and the sunlight is AM1.5G. The sphere is far smaller than the wavelength, and a value for a range is a mean over photon energy.", "The lowest plasmon is taken as the first energy at which ε₁ rises through zero with an ε₂ under 2, or under 5 if that zero is sharp. The strongest peak of energy loss can lie far higher. Over 8 eV ε₁ often grazes zero, so the plasmon can be many eV wide, and another zero could have counted. Its energy hasn't been tested against measurement."], "caution": "The crystal's structure or ground state is in some doubt; see the notes after the results.", "structure": {"cell": {"a": 4.389, "c": 11.43}, "sites": [["Sr", "2g", 0, 0.5, 0.2485], ["Ag", "1a", 0, 0, 0], ["Al", "1b", 0.5, 0.5, 0], ["Al", "1c", 0.5, 0.5, 0.5], ["Al", "1d", 0, 0, 0.5], ["Al", "2g", 0, 0.5, 0.6373], ["Al", "2g", 0, 0.5, 0.8685]], "relaxed_in": "r²SCAN", "starting_structure": "a calculated one from the Alexandria database"}, "values": {"unscreened_plasma_energy_of_free_electrons_eV": 4.04, "least_unscreened_plasma_energy_over_polarisations_eV": 1.78, "polarisation_of_plasmon_and_onset": "across c", "lowest_plasmon_eV": 12.75, "interband_onset_eV": null, "reflectance_percent": {"450 nm": 61, "550 nm": 59, "633 nm": 58, "650 nm": 57}, "permittivity_at_633_nm": {"ε1": 2.9, "ε2": 29}, "interband_ε2": {"0.5 eV": 31, "0.75 eV": 39, "1 eV": 27, "1.25 eV": 25, "1.5 eV": 25, "2 eV": 28, "3 eV": 19, "5 eV": 4.3}, "colour_CIELAB": {"L*": 81, "a*": 0, "b*": -2, "C*": 2}, "sunlight_absorbed_by_an_opaque_piece_percent": 40, "daylight_through_a_10_nm_film_percent": 16, "width_of_hyperbolic_range_eV": 0.11, "absorption_of_a_small_sphere_in_water_um2_per_um3": {"400 to 700 nm": 11, "700 to 1350 nm": 5.1}, "mean_interband_ε2_from_800_to_2500_nm": 29}, "ground_state": {"method": "r²SCAN", "program": "dft", "energy_above_hull_meV_per_atom": 19, "magnetic_order": "none"}, "notes_on_the_results": {"notes": ["The free electrons' plasma energy is 4.04 eV (4.8 across c and 1.8 along c). The plasmon is given for light polarised across c, where the crystal conducts best. That polarisation's ε₁ first rises through zero at 1.27 eV, but with an ε₂ of 19 that is too damped to count as a plasmon. The lowest zero that is sharp, or has little loss, is the plasmon at 12.75 eV.", "Up to 8 eV, the mean ε₂ of the transitions between bands has local peaks of 38 at 0.7 eV and 28 at 1.9 eV. For light polarised across c, the ε₂ of the transitions between bands is already over 1 at 0.3 eV, the lowest energy that is looked at, so no onset is given. A clear window, in which it stays under 1 just above the plasmon, is looked for only where the plasmon lies under 5 eV.", "The absorption of a small sphere of it in water has no strong, clear peak between 0.5 and 5 eV, but rises to 102 μm² per μm³ by 5 eV. The sphere's plasmon needs ε₁ near −3.5 and a small ε₂.", "From 0.43 eV to 0.54 eV the crystal is hyperbolic: ε₁ is negative for one polarisation and positive for another, and in both larger in size than ε₂. The loss matters least at 0.48 eV, where ε is −66 + 50i across c and 34 + 32i along c. Its lower end is set by the positive ε₁, and just beyond it ε is 29 + 30i along c. Its upper end is set by the negative ε₁, and just beyond it ε is −44 + 45i across c.", "The remaining notes are on the crystal's structure and ground state.", "The crystal lies 19 meV per atom above another structure of this formula, one built by analogy with a form of La₂CuAl₇, in space group P4mm."]}, "run_times": {"this_property": ["r²SCAN single point with independent-particle optics (10 atoms, 294 k-points, 73 empty bands, k·p interpolation between the k-points): 13 min on 4 vCPUs (AMD EPYC)."]}}